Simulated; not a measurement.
{"formula": "Zr3NiP2", "space_group": "Pnma", "property": "Bader charges", "method": {"name": "r²SCAN, with Bader's analysis of the density", "program": "our DFT code", "known_error": "In our tests on over 100 crystals, our DFT code's and VASP's mean charges of an element differed by 0.01 e in the median, and by about 0.3 e at most, in perchlorates, where our DFT code's match a calculation with all the electrons."}, "notes": ["Sites are numbered by element in the order of the structure's list, and are given only where an element's atoms differ by 0.05 e or more.", "A Bader charge is not an oxidation state: in a salt it's usually smaller, and in an alloy it also counts how the atoms share the space.", "Our own script averages the atoms' charges, and gives any maximum of the density on a bond between two like atoms of a non-metal or metalloid to those atoms.", "Electrons between the atoms, as in an electride, count as an atom's unless the density has a maximum there."], "values": {"mean_charges_e": {"Zr": 1.35, "Ni": -0.71, "P": -1.66}, "charges_of_unlike_sites_e": {"Zr1": 1.41, "Zr2": 1.3, "Zr3": 1.32, "P1": -1.77, "P2": -1.56}, "mean_basin_volumes_Å3": {"Zr": 15.4, "Ni": 13.2, "P": 20.6}}, "structure": {"cell": {"a": 10.499, "b": 3.674, "c": 10.432}, "sites": [["Zr", "4c", 0.0526, 0.25, 0.1214], ["Zr", "4c", 0.2048, 0.25, 0.7955], ["Zr", "4c", 0.3795, 0.25, 0.0654], ["Ni", "4c", 0.129, 0.25, 0.3771], ["P", "4c", 0.3091, 0.25, 0.4954], ["P", "4c", 0.4705, 0.25, 0.8132]], "relaxed_in": "r²SCAN", "starting_structure": "a calculated one from the Alexandria database"}, "ground_state": {"method": "r²SCAN", "program": "our DFT code", "energy_above_hull_meV_per_atom": 18, "magnetic_order": "none"}, "run_times": {"this_property": ["Our DFT code, r²SCAN single point with Bader charges (24 atoms, 224 k-points): 46 s on 16 vCPUs (Intel Xeon)."]}}